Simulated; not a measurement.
{"formula": "Pd2CuGa6", "space_group": "P-3m1", "property": "plasma frequency and Fermi velocity", "method": {"name": "r²SCAN", "program": "The DFT code and BoltzTraP2 26.3.1", "known_error": "In our tests on 28 metals, its plasma frequencies missed the measured ones by 13% in the median and were mostly too high, most of all in the magnets Fe and FeSn, at 1.7 and 2.6 times the measured."}, "notes": ["BoltzTraP2 interpolated the bands from 2719 irreducible k-points. The sums over the Fermi surface are at 300 K, without spin–orbit coupling. The plasma frequency is Drude's, unscreened. All electrons are taken to have one mean free path λ, which isn't calculated. Correlations that make electrons heavier are left out."], "structure": {"cell": {"a": 4.116, "c": 10.301}, "sites": [["Pd", "2d", "1/3", "2/3", 0.326], ["Cu", "1a", 0, 0, 0], ["Ga", "2c", 0, 0, 0.2418], ["Ga", "2d", "1/3", "2/3", 0.076], ["Ga", "2d", "1/3", "2/3", 0.5763]], "relaxed_in": "r²SCAN", "starting_structure": "a calculated one from the Alexandria database"}, "values": {"plasma_frequency_eV": 7.24, "rms_fermi_velocity_1e5_m_per_s": 10.6, "resistivity_times_mean_free_path_1e-16_ohm_m2": 10.3, "lowest_plasma_frequency_eV": 5.91, "highest_plasma_frequency_eV": 7.82, "resistivity_times_mean_free_path_along_best_axis_1e-16_ohm_m2": 9.02, "resistivity_times_mean_free_path_along_worst_axis_1e-16_ohm_m2": 14.4}, "ground_state": {"method": "r²SCAN", "program": "dft", "energy_above_hull_meV_per_atom": 10, "magnetic_order": "none"}, "notes_on_the_results": {"notes": ["The plasma frequency is 7.82 eV in the ab plane and 5.91 along c, with a root mean square of 7.24. On their own k-mesh, these sums have 0.30 states per eV and atom at the Fermi level.", "The resistivity times λ is 9.02 × 10⁻¹⁶ Ω m² in the ab plane and 14.4 along c, with a harmonic mean of 10.3."]}, "run_times": {"this_property": ["r²SCAN single point with band energies (9 atoms, 400 k-points, bands at 68 k-points): 14 s on 4 vCPUs (AMD EPYC).", "r²SCAN single point with band energies, 9 runs (9 atoms, 400 k-points): from 9 s (bands at 168 k-points) to 30 s (bands at 1,359 k-points) on 16 vCPUs (AMD EPYC), summing to 2.4 min.", "BoltzTraP2, band interpolation and Boltzmann transport, 5 runs (9 atoms, 7 bands): from 15 s (168 irreducible k-points) to 57 s (2,719 irreducible k-points) on 4 vCPUs (AMD EPYC), summing to 2.1 min.", "Together these used 48 vCPU-minutes."]}}